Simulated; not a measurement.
{"formula": "CaGa2S4", "space_group": "Cccm", "property": "large polarons", "method": {"name": "r²SCAN, by Fröhlich's model and Feynman's solution of it, from the band masses, the Born charges and the vibrations at Γ", "program": "dft", "known_error": "In our tests on six simple semiconductors and halides, the electrons' coupling lay within 20% of the value that follows from measurements in five (listed by Devreese, arXiv:cond-mat/0004497) and was half of it in CuCl (whose measured phonon we took from memory), and holes, edges of d or f bands and compounds of Pb, Bi or Po weren't tested."}, "notes": ["Masses are in electron masses, at the polar phonons' energy from each band edge, and α is the Fröhlich coupling. The model leaves out short-range forces, which can trap a carrier whatever its α.", "Here k is in the reciprocal vectors of the cell that is given.", "The remaining notes are on the crystal's structure and ground state.", "A real form can lie above another if it is made at high pressure or temperature. DFT can also misrank two forms, as r²SCAN puts rutile above anatase, and hcp Co above bcc.", "The gap in r²SCAN is typically 20 to 30% too narrow, by our tests."], "caution": "The crystal's structure or ground state is in some doubt; see the notes after the results.", "structure": {"cell": {"a": 6.01, "b": 10.151, "c": 10.178}, "sites": [["Ca", "4a", 0, 0, 0.25], ["Ga", "8l", 0.0015, 0.2661, 0], ["S", "8k", 0.25, 0.25, 0.1697], ["S", "8l", 0.227, 0.9187, 0]], "relaxed_in": "r²SCAN", "starting_structure": "a calculated one from the Materials Project"}, "values": {"electron_frohlich_coupling": 1.43, "electron_polaron_binding_meV": 51, "electron_polaron_mass_m_e": 0.64, "hole_frohlich_coupling": null, "hole_polaron_binding_meV": null, "hole_polaron_mass_m_e": null, "mean_longitudinal_polar_phonon_meV": 35}, "ground_state": {"method": "r²SCAN", "program": "dft", "energy_above_hull_meV_per_atom": 18, "magnetic_order": "none"}, "notes_on_the_results": {"notes": ["ε∞ is 5.17 and ε₀ is 10.6, and 1/ε∞ − 1/ε₀, as a mean over directions, is 0.100. The longitudinal polar modes that screen most lie between 18 and 48 meV.", "Electrons, at the zone-boundary point k = (0, 1, 0): the conductivity mass is 0.49, and α uses ⟨√m⟩² = 0.50. Summed over the polar modes, α is 1.43, and with a mean phonon of 35 meV the length √(ħ/2mω) is 14.7 Å. The polaron is bound by 51.3 meV, and its mass is 0.64. Another valley at a point near k = (0.54, 0, 0), 0.06 eV further from the gap, is left out.", "Holes, at the zone-boundary point k = (0, 0, 0.5): the conductivity mass is 0.79, and α uses ⟨√m⟩² = 0.90, over 2 bands. Summed over the polar modes, α is 1.88, and with a mean phonon of 35 meV the length √(ħ/2mω) is 10.9 Å. The polaron is bound by 68.2 meV, and its mass is 1.2. With the band's anisotropy, the coupling is taken to add to the polaron's mass as α = 2.27 would in a round band. The bands' mixing, which is left out, would make the polaron heavier. By direction and band, the masses run from about 0.38 to 2.4 or more, so one mass stands for them only roughly. None of these numbers for the holes counts as a value, since in r²SCAN another valley at a point near k = (0, 0.51, 0), or a flat stretch of the band, lies within 0.05 eV of their edge, and the model leaves that out.", "The remaining notes are on the crystal's structure and ground state.", "The crystal lies 18 meV per atom above another structure of this formula, one from the Materials Project in space group Fddd."]}, "run_times": {"this_property": ["r²SCAN DFPT Γ-point phonons, permittivity and Born charges with their ground state (14 atoms, 32 k-points, further k-points of its own for the field's response): 56 s on 4 vCPUs (Intel Xeon 6975P-C).", "r²SCAN single point with band energies, 7 runs (14 atoms, 32 k-points): from 7 s (bands at 7 k-points) to 30 s (bands at 56 k-points) on 4 vCPUs, summing to 2.0 min.", "Together these used 12 vCPU-minutes."]}}